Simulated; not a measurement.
{"formula": "RbTlF4", "space_group": "Pbcm", "property": "relaxed structure and formation energy", "method": {"name": "r²SCAN", "program": "our DFT code", "known_error": "On oxides and halides in our tests, it missed measured formation enthalpies by 0.07 eV per atom and volumes by 1% on average. Its competing phases and elements may have used one too. Put on one zero, their energies agreed within 0.13 meV per atom in nine of ten, but about one magnetic run in fifty ended in another state."}, "notes": ["The values with spin–orbit coupling rest on a further run, with no atom moved. All the others leave it out. In our tests on six compounds, our DFT code and VASP differed by 0.01 eV per atom on average in the coupling's effect on the formation energy.", "The hull is built from a list of measured and predicted phases of these elements, in the same method. Most of those were relaxed by a learned potential and then loosely by DFT, which in a few left the potential's cell as it was.", "Without spin–orbit coupling, which lowers free atoms of Tl, Pb, Bi and Po, the cohesive energy is too high.", "A label such as F1 counts that element's sites, in the structure's order.", "The crystal's relaxation began in space group Pca2_1 with 24 atoms in the primitive cell, and ended within 0.03 Å of the higher symmetry of space group Pbcm.", "The formation energy is relative to bcc Rb, hcp Tl and F₂ molecules.", "The relaxed crystal is itself among the listed phases, one from the Materials Project.", "The gap of a halide in r²SCAN is typically 25 to 35% too narrow, by our tests."], "caution": "Some of these results are doubtful; see the notes after them.", "values": {"formation_energy_eV_per_atom": -2.398, "energy_above_hull_meV_per_atom": 0, "cohesive_energy_eV_per_atom": 3.46, "band_gap_eV": 3.36, "gap_is_direct": false, "least_direct_gap_eV": 3.45, "density_g_per_cm3": 5.58, "volume_Å3_per_atom": 18.14, "magnetic_order": "none", "formation_energy_with_spin_orbit_eV_per_atom": -2.377, "band_gap_with_spin_orbit_eV": 3.34, "least_direct_gap_with_spin_orbit_eV": 3.43, "dimensions_of_bonding": 3, "is_polar": false, "nearest_neighbours_Å": {"Tl–F": 2.06, "Rb–F": 2.81}, "neighbours": {"Rb": "10 F (9 at 2.81 to 3.13 and 1 at 3.62 Å) [1 more F at 3.96 Å]", "Tl": "6 F (2 at 2.06, 2 at 2.23 and 2 at 2.25 Å) [TlF₆ octahedron, angles 86 to 94°]", "F1": "2 Tl at 2.25 Å (134° apart) and 2 Rb at 3.04 Å", "F2": "2 Tl at 2.23 Å (141° apart) and 2 Rb at 2.85 and 3.62 Å", "F3": "1 Tl at 2.06 Å and 3 Rb (1 at 2.81, 1 at 2.92 and 1 at 3.13 Å)"}, "shortest_distances_of_other_pairs_Å": {"Rb–Tl": 4.0}, "lowest_mixture_of_other_formulas": [{"formula": "RbTl2F7", "space_group": "Cmmm", "share_of_atoms": 0.556, "formation_energy_eV_per_atom": -2.255, "structure_is_from": "OQMD"}, {"formula": "Rb2TlF5", "space_group": "Pnma", "share_of_atoms": 0.444, "formation_energy_eV_per_atom": -2.572, "structure_is_from": "Alexandria"}], "energy_above_that_mixture_meV_per_atom": -2}, "measured": ["Measured on RbTlF4 (Pca21): density 5.77 g/cm³ (measured density)."], "structure": {"cell": {"a": 6.226, "b": 8.295, "c": 8.429}, "sites": [["Rb", "4d", 0.4841, 0.1892, 0.25], ["Tl", "4a", 0, 0, 0], ["F", "4c", 0.1417, 0.25, 0], ["F", "4d", 0.1132, 0.5258, 0.25], ["F", "8e", 0.3017, 0.5772, 0.5671]], "relaxed_in": "r²SCAN", "before_relaxation": {"source": "a calculated one from the Materials Project", "space_group": "Pca2_1", "cell": {"a": 8.451, "b": 6.339, "c": 8.627}, "sites": [["Rb", "4a", 0.1938, 0.0079, 0], ["Tl", "4a", 0.0068, 0.4998, 0.2477], ["F", "4a", 0.0175, 0.6085, 0.9971], ["F", "4a", 0.0638, 0.8029, 0.6804], ["F", "4a", 0.0869, 0.8023, 0.309], ["F", "4a", 0.2427, 0.3614, 0.7568]]}}, "notes_on_the_results": {"notes": ["DFT reaches this structure both by itself and after a learned potential has taken the relaxation's first steps. No distortion of lower symmetry was looked for, except any that an order of spins or orbitals brings, so the crystal may be unstable against one.", "Through its 6 F, Tl shares corners with 4 Tl (Tl–F–Tl 134 to 141°). That count leaves out Rb.", "Learned potentials relaxed some other structures of this formula and put them higher, and DFT didn't calculate them, so one may still be lower. The nearest is in space group P4/nmm, and is estimated to lie about 20 meV per atom higher.", "No moments survive from a start with parallel spins.", "The band gap is indirect, from the zone-boundary point k = (0.5, 0, 0) to Γ. The least direct gap lies at Γ. Here k is in the reciprocal axes of the conventional cell."]}, "run_times": {"relaxation_and_ground_state": ["Our DFT code, r²SCAN single point, 3 runs (24 atoms): from 14 s (16 k-points) to 40 s (24 k-points, spin-polarised) on 4 vCPUs (AMD EPYC), summing to 85 s.", "Our DFT code, r²SCAN relaxation, 3 runs (24 atoms): from 11 s (3×3×3 k-mesh, 5 steps) to 19 s (96 k-points, 2 steps) on 16 vCPUs (AMD EPYC), summing to 48 s.", "Our DFT code, r²SCAN single point with band energies (24 atoms, 24 k-points, bands at 58 k-points): 20 s on 16 vCPUs (AMD EPYC).", "Our DFT code, r²SCAN single point with band energies (24 atoms, 24 k-points, bands at 15 k-points): 28 s on 4 vCPUs (AMD EPYC).", "Our DFT code, r²SCAN+SOC single point with band energies (24 atoms, 16 k-points, bands at 14 k-points): 36 s on 16 vCPUs (AMD EPYC).", "Together these used 35 vCPU-minutes."]}}